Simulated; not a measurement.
{"formula": "K4MgCdSn2", "space_group": "P-6m2", "property": "Mössbauer parameters", "of": {"nucleus": "119Sn"}, "method": {"name": "r²SCAN", "program": "dft", "known_error": "In our tests its isomer shifts missed 27 measured ones by 0.12 mm/s on average, and its splittings were typically a quarter off, and too large for tin(II)."}, "notes": ["The parameters are for atoms at rest. Velocities are for the γ ray of 23.87 keV. The splitting has the sign of eQVzz, for the excited level's tabulated quadrupole moment Q of −132 mb (Stone, IAEA, INDC(NDS)-0833, 2021). A site's number counts its element's sites in the structure's order.", "The isomer shift is against CaSnO₃ or SnO₂, from the density at the nucleus by a straight line that is fitted to the measured shifts of 27 sites. How well it ranks similar crystals hasn't been tested.", "Spin–orbit coupling is left out, which can move the gradients at and beside Sn. In our tests it moved some heavy elements' by next to nothing, and Bi's in Bi₂Se₃ by over half.", "The remaining notes are on the crystal's structure and ground state.", "The ground state's two gaps alone don't show whether spin–orbit coupling has inverted the bands."], "caution": "The crystal's structure or ground state is in some doubt; see the notes after the results.", "values": {"sites": {"Sn1": {"isomer_shift_mm_per_s": 1.91, "quadrupole_splitting_mm_per_s": -0.23, "Vzz_1e21_V_per_m2": 2.74, "asymmetry": 0, "Vzz_axis": "along c"}, "Sn2": {"isomer_shift_mm_per_s": 2.04, "quadrupole_splitting_mm_per_s": 0.64, "Vzz_1e21_V_per_m2": -7.72, "asymmetry": 0, "Vzz_axis": "along c"}}, "mean_isomer_shift_mm_per_s": 1.97}, "structure": {"cell": {"a": 5.238, "c": 12.176}, "sites": [["K", "2g", 0, 0, 0.3388], ["K", "2h", "1/3", "2/3", 0.165], ["Mg", "1e", "2/3", "1/3", 0], ["Cd", "1f", "2/3", "1/3", 0.5], ["Sn", "1a", 0, 0, 0], ["Sn", "1d", "1/3", "2/3", 0.5]], "relaxed_in": "r²SCAN", "starting_structure": "a calculated one from the Open Quantum Materials Database"}, "ground_state": {"method": "r²SCAN", "program": "dft", "energy_above_hull_meV_per_atom": 23, "magnetic_order": "none"}, "notes_on_the_results": {"notes": ["By Löwdin's projections, Sn1's valence shell holds 1.70 s and 4.24 p electrons, of which the p orbital along the axis of Vzz holds 1.42 electrons, and the two across it 1.41 each on average; Sn2's valence shell holds 1.72 s and 4.01 p electrons, of which the p orbital along the axis of Vzz holds 1.43 electrons, and the two across it 1.29 each on average. These counts move charge from anions to cations, so they compare only between sites with like neighbours, and to about 0.03 electron. In our tests an imbalance of under 0.2 electron followed the gradient poorly. In a few test crystals an s electron was worth about +3.6 mm/s of shift, and a p electron −0.4.", "The remaining notes are on the crystal's structure and ground state.", "The ground state's bands, in r²SCAN, touch or overlap only slightly, and that functional can close a real gap."]}, "run_times": {"this_property": ["r²SCAN single point with electric field gradients (8 atoms, 1,792 k-points): 16 s on 16 vCPUs (Intel Xeon).", "r²SCAN single point with electric field gradients (8 atoms, 864 k-points): 39 s on 4 vCPUs (Intel Xeon).", "r²SCAN single point (8 atoms, 400 k-points): 41 s on 4 vCPUs (Intel Xeon).", "Together these used 9.6 vCPU-minutes."]}}